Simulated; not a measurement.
{"formula": "RbLiHgBr4", "space_group": "P2_1/m", "property": "relaxed structure and formation energy", "method": {"name": "r²SCAN+rVV10", "program": "dft"}, "notes": ["The values with spin–orbit coupling rest on a further run, with no atom moved. All the others leave it out.", "The hull is built from a list of measured and predicted phases of these elements, in the same method. Most of those were relaxed by a learned potential and then loosely by DFT, which in a few left the potential's cell as it was.", "A label such as Br1 counts that element's sites, in the structure's order.", "The formation energy is relative to bcc Rb, bcc Li, solid Hg and solid Br₂.", "Our list of phases has no other structure of this formula, so none was compared.", "The gap of a halide in r²SCAN+rVV10 is typically 25 to 35% too narrow, by our tests."], "values": {"formation_energy_eV_per_atom": -1.282, "energy_above_hull_meV_per_atom": 40, "cohesive_energy_eV_per_atom": 2.58, "band_gap_eV": 2.56, "gap_is_direct": true, "least_direct_gap_eV": 2.56, "density_g_per_cm3": 4.78, "volume_Å3_per_atom": 30.39, "magnetic_order": "none", "formation_energy_with_spin_orbit_eV_per_atom": -1.279, "band_gap_with_spin_orbit_eV": 2.51, "least_direct_gap_with_spin_orbit_eV": 2.51, "dimensions_of_bonding": 3, "is_polar": false, "nearest_neighbours_Å": {"Li–Br": 2.47, "Hg–Br": 2.54, "Rb–Br": 3.41}, "neighbours": {"Rb": "9 Br at 3.41 to 3.78 Å and 1 Li at 3.69 Å", "Li": "4 Br (1 at 2.47, 1 at 2.50 and 2 at 2.53 Å) [LiBr₄ tetrahedron, angles 97 to 114°]", "Hg": "4 Br (1 at 2.54, 2 at 2.65 and 1 at 2.98 Å) [HgBr₄, with angles of 91, 94 and 134°]", "Br1": "1 Li at 2.50 Å, 1 Hg at 2.54 Å and 1 Rb at 3.41 Å", "Br2": "1 Li at 2.47 Å, 1 Hg at 2.98 Å and 4 Rb (1 at 3.55, 1 at 3.62 and 2 at 3.78 Å)", "Br3": "1 Li at 2.53 Å, 1 Hg at 2.65 Å and 2 Rb at 3.62 Å"}, "shortest_distances_of_other_pairs_Å": {"Li–Hg": 3.31}, "lowest_mixture_of_other_formulas": [{"formula": "RbHgBr3", "space_group": "Pnma", "share_of_atoms": 0.714, "formation_energy_eV_per_atom": -1.157, "structure_is_by_analogy": true}, {"formula": "LiBr", "space_group": "Fm-3m", "share_of_atoms": 0.286, "formation_energy_eV_per_atom": -1.736, "structure_is_from": "the Materials Project"}], "energy_above_that_mixture_meV_per_atom": 40}, "structure": {"cell": {"a": 6.491, "b": 7.392, "c": 9.095, "beta": 102.82}, "sites": [["Rb", "2e", 0.2175, 0.25, 0.0644], ["Li", "2e", 0.3389, 0.25, 0.6867], ["Hg", "2e", 0.8167, 0.25, 0.6094], ["Br", "2e", 0.4488, 0.25, 0.4399], ["Br", "2e", 0.6586, 0.25, 0.8931], ["Br", "4f", 0.0942, -0.0063, 0.7171]], "relaxed_in": "r²SCAN+rVV10", "before_relaxation": {"source": "a calculated one from the Alexandria database", "space_group": "P2_1/m", "cell": {"a": 6.738, "b": 7.875, "c": 9.463, "beta": 103.24}, "sites": [["Rb", "2e", 0.2192, 0.25, 0.0767], ["Li", "2e", 0.32, 0.25, 0.6892], ["Hg", "2e", 0.8061, 0.25, 0.6461], ["Br", "2e", 0.4601, 0.25, 0.4591], ["Br", "2e", 0.635, 0.25, 0.8969], ["Br", "4f", 0.0833, 0.0042, 0.7274]]}}, "notes_on_the_results": {"notes": ["DFT reaches this structure both by itself and after a learned potential has taken the relaxation's first steps. No distortion of lower symmetry was looked for, except any that an order of spins or orbitals brings, so the crystal may be unstable against one.", "Through its 4 Br, Li shares edges with 2 Hg. Through its 4 Br, Hg shares edges with 2 Li. That count leaves out Rb.", "No moments survive from a start with parallel spins.", "The band gap is direct, at Γ."], "on_the_method": {"known_error": "On compounds with a large volume per atom in our tests, it missed measured formation enthalpies by 0.06 eV per atom and volumes by 1.7% on average. Its competing phases and elements may have used any of our builds. Put on one zero, their energies agreed within 0.13 meV per atom in nine of ten, but about one magnetic run in fifty ended in another state."}}, "run_times": {"relaxation_and_ground_state": ["The learned potential PET-MAD, first guess at the structure, which DFT may not use (14 atoms): 10 s on 4 vCPUs (Intel Xeon).", "r²SCAN+rVV10 single point, 3 runs (14 atoms): from 11 s (18 k-points) to 27 s (24 k-points, spin-polarised) on 4 vCPUs (Intel Xeon), summing to 63 s.", "r²SCAN+rVV10 single point (14 atoms, 90 k-points): 11 s on 16 vCPUs (Intel Xeon).", "r²SCAN+rVV10 relaxation, 3 runs (14 atoms): from 7 s (24 k-points, 7 steps) to 12 s (18 k-points, 6 steps) on 16 vCPUs, summing to 28 s.", "r²SCAN+rVV10 single point with band energies (14 atoms, 24 k-points, bands at 70 k-points): 13 s on 16 vCPUs (Intel Xeon).", "r²SCAN+rVV10 single point with band energies (14 atoms, 24 k-points, bands at 5 k-points): 14 s on 4 vCPUs (Intel Xeon).", "r²SCAN+rVV10+SOC single point with band energies (14 atoms, 18 k-points, bands at 13 k-points): 19 s on 16 vCPUs (Intel Xeon).", "Together these used 25 vCPU-minutes."]}}